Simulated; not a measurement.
{"formula": "Na2In2SiS6", "space_group": "Cc", "property": "relaxed structure and ground state", "method": {"name": "LDA", "program": "dft", "in_general": "The crystal is relaxed with density functional theory in a plane-wave PAW code, using LDA, the local density approximation, with spin. DFT starts from a learned potential's guess (PET-MAD or PET-OMat) where that lies near the starting structure, and from the starting structure too where the guess goes far. A few collinear magnetic orders are tried wherever a moment survives, and the relaxation keeps the starting symmetry unless such an order lowers it. All this is at 0 K, for perfectly ordered crystals, without zero-point energy, spin–orbit coupling, a Hubbard U or long-range dispersion forces.", "caveats": ["Its PAW files were made for PBE, and in tests two programs' LDA formation energies typically differed by 0.01 eV per atom, and by 0.02 in oxides."]}, "values": {"volume_Å3_per_atom": 23.46, "density_g_per_cm3": 3.19, "formation_energy_eV_per_atom": -0.863, "band_gap_eV": 2.21, "least_direct_gap_eV": 2.21, "magnetic_order": "none"}, "structure": {"cell": {"a": 11.85, "b": 7.657, "c": 12.031, "beta": 108.96}, "sites": [["Na", "4a", 0, 0.0747, 0], ["Na", "4a", 0.2181, 0.3049, 0.6728], ["In", "4a", 0.038, 0.4144, 0.3133], ["In", "4a", 0.3501, 0.0613, 0.008], ["Si", "4a", 0.2922, 0.223, 0.2544], ["S", "4a", 0.0184, 0.2747, 0.4865], ["S", "4a", 0.2139, 0.0023, 0.3066], ["S", "4a", 0.2155, 0.2547, 0.0703], ["S", "4a", 0.2534, 0.4476, 0.3411], ["S", "4a", 0.4137, 0.2028, 0.6253], ["S", "4a", 0.4809, 0.2271, 0.3017]], "relaxed_in": "LDA", "starting_structure": "a measured one from the Crystallography Open Database", "before_relaxation": {"space_group": "Cc", "cell": {"a": 11.983, "b": 7.786, "c": 12.126, "beta": 108.15}, "sites": [["Na", "4a", 0, 0.0696, 0], ["Na", "4a", 0.2175, 0.3169, 0.661], ["In", "4a", 0.0348, 0.4168, 0.3085], ["In", "4a", 0.3516, 0.0585, 0.0054], ["Si", "4a", 0.2909, 0.22, 0.2539], ["S", "4a", 0.0159, 0.2791, 0.4813], ["S", "4a", 0.216, 0.0031, 0.3085], ["S", "4a", 0.2194, 0.2454, 0.0715], ["S", "4a", 0.2478, 0.4441, 0.3333], ["S", "4a", 0.4147, 0.1982, 0.623], ["S", "4a", 0.4765, 0.2237, 0.3024]]}}, "measured": ["Measured at an unlisted temperature: a = 11.983 Å, b = 7.786 Å, c = 12.126 Å and β = 108.15° (Yohannan and Vidyasagar, Journal of Solid State Chemistry, 2016; COD 1561502). The relaxed volume is 4.0% smaller. In the measured cell, the relaxed fractional coordinates put every atom within 0.15 Å of its measured place."], "notes_on_the_results": {"notes": ["Relaxed Na₂In₂SiS₆: space group Cc, 22 atoms in the primitive cell, 23.46 Å³ per atom, 3.19 g/cm³", "Neighbours: Na1 has 5 S at 2.69 to 2.93 Å [distorted NaS₅ trigonal bipyramid]. Na2 has 6 S (4 at 2.68 to 2.86 and 2 at 3.59 to 3.63 Å) [2 more S at 4.29 to 4.31 Å]. In1 and In2 have 4 S at 2.42 to 2.48 Å [InS₄ tetrahedron, angles 98 to 117°]. Si has 4 S (3 at 2.12 and 1 at 2.14 Å) [SiS₄ tetrahedron, angles 103 to 117°]. S1 and S5 have 2 In at 2.42 to 2.44 Å and 2 Na at 2.68 to 2.69 Å. S2 and S6 have 1 Si at 2.12 Å, 1 In at 2.48 Å and 1 Na at 2.77 to 2.86 Å. S3 has 1 Si at 2.12 Å, 1 In at 2.46 Å (Si–S–In 99°) and 2 Na at 2.78 and 3.59 Å. S4 has 1 Si at 2.14 Å, 1 In at 2.48 Å and 2 Na at 2.70 and 2.93 Å. The shortest In–Si distance is 3.48 Å, Na–Si 3.53 Å, In–In 3.72 Å, Na–In 3.79 Å and Na–Na 4.00 Å.", "DFT ends in this structure both from the starting structure and from a learned potential's guess.", "Formation energy: −0.863 eV per atom, from bcc Na (space group Im-3m), tetragonal In (space group I4/mmm), Si (space group Fd-3m) and orthorhombic S₈ (space group Fddd).", "Magnetism: no moments survive from a start with parallel spins.", "Band gap (LDA): 2.21 eV, direct, at Γ."]}, "run_times": {"this_calculation": ["The learned potential PET-MAD, first guess at the structure, which DFT may not use (22 atoms): 13 s on 4 vCPUs (AMD EPYC).", "LDA single point, 3 runs (22 atoms): from 30 s (24 k-points, spin-polarised) to 48 s (72 k-points) on 4 vCPUs (AMD EPYC), summing to 1.8 min.", "LDA relaxation (22 atoms, 24 k-points, 8 steps): 14 s on 16 vCPUs (Intel Xeon).", "LDA relaxation (22 atoms, 15 k-points, 5 steps): 23 s on 4 vCPUs (AMD EPYC).", "LDA single point with band energies (22 atoms, 24 k-points, bands at 54 k-points): 27 s on 16 vCPUs (Intel Xeon).", "LDA single point with band energies (22 atoms, 24 k-points, bands at 5 k-points): 24 s on 4 vCPUs (AMD EPYC).", "Together these used 22 vCPU-minutes."]}}